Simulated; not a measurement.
{"material": "amorphous Ga₁O₁.₂₉N₀.₁₄ on monolayer MoTe₂", "family": "amorphous insulators on monolayer channels", "design": {"channel": "MoTe2", "host": "Ga", "guest": null, "share": 0.5, "nitrogen": 0.1}, "what": "one periodic stack of amorphous Ga₁O₁.₂₉N₀.₁₄ and monolayer MoTe₂, with two interfaces", "formula": "Ga70Mo12H8N10O94Te24", "method": "A stack is periodic, with one perfect trigonal prismatic sheet of 12 formula units between the two faces of a film of the insulator. The film was melted and quenched alone by the learned potential PET-MAD, with every mass set to 25 u, and four hydrogens on each face, which extra anions balance (two H₂O in an oxide). Restraints kept it within 21 Å, the anions apart, and each hydrogen on an anion near its face. That potential, with D3's dispersion, laid the sheet on the film and set the stack's height. Then r²SCAN+rVV10 relaxed its atoms for up to about eight steps at Γ, and r²SCAN at one other k-point lined up the sheet and the film's middle by the potentials at their atoms. The insulator's edges are medians over 6 cells of the glass alone, which PET-MAD quenched and r²SCAN relaxed. They are from PBE0 with 1/ε∞ of exact exchange, in one snapshot of PET-MAD's zero-point and 300 K vibrations. The sheet is cut from the 2H crystal, as r²SCAN+rVV10 relaxes that. Its edges are the free sheet's in HSE06, each moved as spin–orbit coupling moves r²SCAN's. The code is our DFT code, but for the crystal, the spin–orbit shifts and the glass's ε∞, which are VASP's.", "check_against_measurements": {"summary": "This method failed its check, against 20 barriers for holes by photoemission on MoS₂ and WS₂ of one or more layers. A change of insulator was 1.31 eV off (root mean square), where 0.5 was allowed and predicting no change gives 1.28. The values were 1.0 eV off, and the worst, one each of TiO₂ and ZnO, 2.5 eV. Three changes of channel on silica were 0.95 eV off, against 0.57. Six conduction edges by internal photoemission were from 0.4 eV too low to 1.4 eV too high. These figures are from before hydrogen was tethered to the anions in the melt. The channel's gap, which the barrier for electrons subtracts, is unchecked, as are the density, the permittivity and the bonds.", "properties": {}}, "caveats": ["The barriers rest on the dipoles of the film's faces, which the potential and the assumed amount of hydrogen set, and the standard errors leave that out. The potential feels no long-range field, and nothing keeps a film unpolarised. So a stack's barriers are for the film's middle, between faces whose own can differ by 2 eV. An insulator that is grown on a sheet may meet it quite differently, and its screening of the sheet's gap isn't included.", "A stack has a gap if r²SCAN gives it over 0.3 eV at its one k-point. The others are averaged in, and the mean is unsound if they are the majority.", "By our own rule, a cell is partly crystallised if its cations' strongest Bragg peak is over half a perfect crystal's. Glassy ones have 0.15 to 0.4 of it, and some lie between.", "The hybrid's gaps of these glasses can miss those of real films by about 2 eV either way. Silica's is 9.9 eV against a measured 8.9 (Afanas'ev and Stesmans, 2000).", "The quick quench leaves defects in some films, such as molecules of water, or silicon with under four anions."], "this_stack": {"electron_barrier_ev": -1.148, "hole_barrier_ev": 4.064, "r2scan_gap_at_one_k_point_ev": 0.374}, "mean_of_all_stacks": {"electron_barrier_ev": -0.488, "hole_barrier_ev": 3.404, "percent_with_a_gap": 93.75}, "partly_crystallised": false, "strongest_bragg_peak_of_the_cations": 0.22, "closest_pair_across_without_hydrogen": {"atoms": "Te–O", "angstrom": 2.82}, "hydrogens_on_no_anion": 0, "oxygens_with_two_or_more_hydrogens": 1, "quench_ps": 15.9, "structure_from_learned_potential": {"lattice_angstrom": [[12.271, 0.0, 0.0], [-6.135, 10.627, 0.0], [0.0, 0.0, 27.165]], "sites_fractional": [["Mo", 0.181, 0.6543, 0.0745], ["Te", 0.8449, 0.3165, 0.0089], ["Te", 0.8472, 0.3223, 0.1403], ["Mo", 0.3473, 0.9865, 0.0761], ["Te", 0.0136, 0.6543, 0.0087], ["Te", 0.0128, 0.6515, 0.1408], ["Mo", 0.181, 0.1527, 0.0756], ["Te", 0.8464, 0.8193, 0.0105], ["Te", 0.8463, 0.8167, 0.144], ["Mo", 0.3476, 0.4864, 0.075], ["Te", 0.0113, 0.1499, 0.0104], ["Te", 0.016, 0.1542, 0.1419], ["Mo", 0.5114, 0.8158, 0.0771], ["Te", 0.1798, 0.4856, 0.0089], ["Te", 0.1813, 0.4884, 0.1402], ["Mo", 0.5135, 0.3185, 0.0758], ["Te", 0.1805, 0.9855, 0.0098], ["Te", 0.18, 0.9868, 0.1423], ["Mo", 0.6796, 0.6526, 0.0764], ["Te", 0.3473, 0.3183, 0.0093], ["Te", 0.3469, 0.3202, 0.1417], ["Mo", 0.8482, 0.9836, 0.0785], ["Te", 0.5142, 0.653, 0.0095], ["Te", 0.512, 0.65, 0.1432], ["Mo", 0.6802, 0.1514, 0.0763], ["Te", 0.3493, 0.8214, 0.0092], ["Te", 0.3449, 0.8185, 0.1423], ["Mo", 0.8462, 0.4865, 0.0741], ["Te", 0.5145, 0.1516, 0.0097], ["Te", 0.514, 0.1525, 0.1425], ["Mo", 0.0131, 0.8198, 0.0761], ["Te", 0.6781, 0.4859, 0.0092], ["Te", 0.6807, 0.4853, 0.1415], ["Mo", 0.0132, 0.3195, 0.0753], ["Te", 0.682, 0.9807, 0.0134], ["Te", 0.6782, 0.983, 0.143], ["Ga", 0.7512, 0.4939, 0.7176], ["Ga", 0.1951, 0.2929, 0.7744], ["O", 0.4844, 0.6997, 0.5713], ["Ga", 0.3647, 0.3652, 0.6835], ["O", 0.9733, 0.1776, 0.5085], ["Ga", 0.9843, 0.6434, 0.6558], ["O", 0.3183, 0.9426, 0.6907], ["O", 0.664, 0.8258, 0.8658], ["N", 0.7044, 0.6164, 0.695], ["Ga", 0.197, 0.4608, 0.2898], ["O", 0.0183, 0.4026, 0.4195], ["Ga", 0.1348, 0.2444, 0.4877], ["O", 0.1664, 0.7756, 0.3576], ["O", 0.138, 0.9597, 0.2999], ["O", 0.3958, 0.4941, 0.3809], ["O", 0.6409, 0.9942, 0.7207], ["O", 0.0196, 0.9608, 0.5275], ["Ga", 0.8138, 0.7772, 0.6673], ["Ga", 0.1565, 0.5096, 0.459], ["O", 0.1506, 0.7302, 0.6649], ["O", 0.7323, 0.4106, 0.4688], ["O", 0.2356, 0.5576, 0.6283], ["O", 0.9208, 0.5639, 0.7156], ["O", 0.9255, 0.7455, 0.6304], ["O", 0.792, 0.2304, 0.4678], ["O", 0.3256, 0.2698, 0.8015], ["O", 0.0538, 0.4128, 0.6854], ["Ga", 0.1526, 0.0672, 0.6641], ["O", 0.9313, 0.5947, 0.4275], ["Ga", 0.0063, 0.728, 0.384], ["O", 0.8464, 0.1662, 0.2209], ["Ga", 0.4052, 0.2192, 0.3909], ["O", 0.856, 0.93, 0.2781], ["O", 0.6759, 0.4146, 0.7766], ["Ga", 0.6955, 0.1851, 0.8794], ["Ga", 0.5211, 0.9687, 0.3372], ["Ga", 0.7336, 0.9974, 0.6652], ["Ga", 0.9808, 0.5897, 0.5382], ["Ga", 0.2828, 0.0982, 0.811], ["O", 0.5793, 0.7045, 0.2803], ["O", 0.5982, 0.5311, 0.3292], ["O", 0.4056, 0.8686, 0.7693], ["Ga", 0.9701, 0.2567, 0.7112], ["O", 0.6422, 0.0536, 0.9226], ["Ga", 0.6124, 0.5014, 0.6386], ["N", 0.4459, 0.1464, 0.7603], ["Ga", 0.9404, 0.9972, 0.7424], ["Ga", 0.6812, 0.2644, 0.3501], ["O", 0.4683, 0.496, 0.5039], ["Ga", 0.8765, 0.4136, 0.4383], ["O", 0.4492, 0.4456, 0.6295], ["O", 0.7508, 0.2849, 0.5587], ["Ga", 0.6326, 0.2748, 0.5106], ["Ga", 0.2423, 0.8749, 0.63], ["Ga", 0.4985, 0.5215, 0.4344], ["O", 0.7184, 0.8337, 0.5115], ["O", 0.6452, 0.9729, 0.2972], ["O", 0.8264, 0.9242, 0.6874], ["Ga", 0.424, 0.7819, 0.4299], ["O", 0.517, 0.1272, 0.6381], ["O", 0.4983, 0.6878, 0.4542], ["Ga", 0.6583, 0.8393, 0.5741], ["O", 0.6034, 0.9256, 0.4416], ["O", 0.8661, 0.2443, 0.7626], ["O", 0.9697, 0.0862, 0.8832], ["N", 0.9501, 0.5212, 0.6045], ["Ga", 0.4575, 0.5732, 0.3141], ["O", 0.711, 0.517, 0.5841], ["O", 0.6609, 0.2118, 0.2834], ["Ga", 0.7375, 0.0822, 0.7756], ["Ga", 0.4919, 0.3126, 0.7733], ["O", 0.135, 0.1597, 0.2689], ["O", 0.1285, 0.3256, 0.3448], ["N", 0.893, 0.7339, 0.3414], ["Ga", 0.3887, 0.7171, 0.621], ["O", 0.5091, 0.2793, 0.5444], ["Ga", 0.3094, 0.2741, 0.2834], ["O", 0.49, 0.4349, 0.7346], ["O", 0.5345, 0.1239, 0.4745], ["Ga", 0.8166, 0.6902, 0.573], ["O", 0.1922, 0.622, 0.7462], ["N", 0.6032, 0.915, 0.6213], ["Ga", 0.9742, 0.3447, 0.8186], ["O", 0.3137, 0.1933, 0.6837], ["O", 0.1477, 0.1689, 0.4314], ["O", 0.6229, 0.1075, 0.3778], ["O", 0.2472, 0.2328, 0.531], ["Ga", 0.2441, 0.3349, 0.3926], ["O", 0.3392, 0.4332, 0.2752], ["Ga", 0.7297, 0.668, 0.3616], ["O", 0.4071, 0.0086, 0.306], ["O", 0.238, 0.9929, 0.5084], ["Ga", 0.3605, 0.0112, 0.4655], ["Ga", 0.5077, 0.8279, 0.7333], ["O", 0.9975, 0.0288, 0.354], ["Ga", 0.062, 0.4572, 0.6193], ["O", 0.3564, 0.0327, 0.8485], ["N", 0.9471, 0.4808, 0.818], ["O", 0.681, 0.3226, 0.8743], ["O", 0.4046, 0.7047, 0.6886], ["Ga", 0.4914, 0.175, 0.2837], ["O", 0.2537, 0.6406, 0.4175], ["O", 0.1015, 0.1346, 0.6141], ["Ga", 0.697, 0.851, 0.304], ["O", 0.6779, 0.6066, 0.4286], ["O", 0.1254, 0.7424, 0.5272], ["Ga", 0.6524, 0.0903, 0.4436], ["O", 0.0504, 0.9505, 0.7086], ["O", 0.0856, 0.355, 0.2429], ["O", 0.1136, 0.0279, 0.805], ["O", 0.6673, 0.6298, 0.812], ["O", 0.8946, 0.2064, 0.3227], ["O", 0.3649, 0.8627, 0.4732], ["Ga", 0.6918, 0.8384, 0.4414], ["Ga", 0.2496, 0.9447, 0.3394], ["Ga", 0.7678, 0.4033, 0.6054], ["Ga", 0.176, 0.0695, 0.5573], ["O", 0.8253, 0.0003, 0.7892], ["N", 0.118, 0.7768, 0.7779], ["O", 0.1981, 0.9917, 0.6125], ["N", 0.3539, 0.8447, 0.5912], ["Ga", 0.0381, 0.6035, 0.7719], ["O", 0.4123, 0.8246, 0.3662], ["Ga", 0.7812, 0.4212, 0.8265], ["N", 0.8959, 0.6833, 0.5161], ["O", 0.725, 0.7487, 0.6057], ["O", 0.0008, 0.3132, 0.5817], ["O", 0.5373, 0.2748, 0.3456], ["O", 0.2644, 0.4095, 0.7193], ["Ga", 0.0615, 0.8446, 0.4978], ["O", 0.873, 0.1574, 0.6599], ["O", 0.299, 0.2435, 0.3511], ["O", 0.331, 0.0458, 0.4001], ["O", 0.6783, 0.388, 0.6633], ["Ga", 0.5099, 0.9914, 0.6125], ["Ga", 0.9648, 0.1536, 0.6042], ["Ga", 0.2866, 0.7717, 0.5289], ["Ga", 0.2353, 0.6657, 0.351], ["Ga", 0.7369, 0.8218, 0.8068], ["O", 0.5936, 0.7532, 0.7597], ["Ga", 0.8974, 0.2837, 0.525], ["O", 0.4041, 0.2257, 0.2488], ["O", 0.8327, 0.3773, 0.3698], ["O", 0.0537, 0.8709, 0.4298], ["Ga", 0.5978, 0.6067, 0.747], ["N", 0.6237, 0.0598, 0.8255], ["Ga", 0.0206, 0.1619, 0.3165], ["O", 0.1207, 0.3476, 0.8161], ["Ga", 0.2463, 0.8013, 0.7352], ["Ga", 0.415, 0.3264, 0.5118], ["Ga", 0.047, 0.872, 0.7749], ["Ga", 0.9839, 0.3707, 0.3531], ["O", 0.3246, 0.6187, 0.3087], ["Ga", 0.4621, 0.0264, 0.8023], ["Ga", 0.8833, 0.9885, 0.5142], ["Ga", 0.4185, 0.6111, 0.5155], ["O", 0.2646, 0.6091, 0.515], ["O", 0.4381, 0.3302, 0.4414], ["O", 0.873, 0.2398, 0.8708], ["O", 0.8779, 0.8304, 0.7746], ["Ga", 0.4229, 0.1162, 0.6921], ["O", 0.0899, 0.5173, 0.3208], ["Ga", 0.9634, 0.89, 0.3111], ["Ga", 0.6308, 0.9475, 0.8742], ["Ga", 0.2322, 0.5406, 0.6996], ["O", 0.2232, 0.3998, 0.4577], ["O", 0.6865, 0.7943, 0.3732], ["O", 0.0563, 0.1748, 0.7326], ["O", 0.9885, 0.4613, 0.5026], ["Ga", 0.023, 0.0056, 0.4175], ["O", 0.8345, 0.0137, 0.5759], ["O", 0.87, 0.9633, 0.4458], ["Ga", 0.7611, 0.1339, 0.2773], ["Ga", 0.7932, 0.5832, 0.4638], ["H", 0.9293, 0.2392, 0.2284], ["H", 0.1242, 0.3125, 0.2269], ["H", 0.5794, 0.4476, 0.3395], ["H", 0.1373, 0.0795, 0.2768], ["H", 0.9007, 0.1783, 0.8782], ["H", 0.9947, 0.0638, 0.8526], ["H", 0.048, 0.1345, 0.9006], ["H", 0.6045, 0.6059, 0.8375]]}, "structure_after_r2scan": {"lattice_angstrom": [[12.271, 0.0, 0.0], [-6.135, 10.627, 0.0], [0.0, 0.0, 27.165]], "sites_fractional": [["Mo", 0.2253, 0.6723, 0.0724], ["Te", 0.8901, 0.3358, 0.0067], ["Te", 0.892, 0.3404, 0.1386], ["Mo", 0.3932, 0.0037, 0.0735], ["Te", 0.0585, 0.6721, 0.0063], ["Te", 0.0587, 0.6696, 0.1395], ["Mo", 0.2276, 0.1718, 0.074], ["Te", 0.8924, 0.8375, 0.0079], ["Te", 0.8924, 0.8345, 0.1417], ["Mo", 0.3937, 0.5037, 0.0726], ["Te", 0.0584, 0.1686, 0.0089], ["Te", 0.0607, 0.1725, 0.1399], ["Mo", 0.5553, 0.8326, 0.0727], ["Te", 0.2253, 0.5039, 0.0069], ["Te", 0.2269, 0.5059, 0.138], ["Mo", 0.5577, 0.3367, 0.0743], ["Te", 0.2257, 0.0039, 0.0077], ["Te", 0.2261, 0.0036, 0.1399], ["Mo", 0.7252, 0.6715, 0.0738], ["Te", 0.3928, 0.3359, 0.0069], ["Te", 0.3922, 0.3393, 0.1402], ["Mo", 0.8941, 0.0012, 0.076], ["Te", 0.5593, 0.6695, 0.0062], ["Te", 0.5573, 0.6691, 0.1401], ["Mo", 0.7257, 0.1698, 0.074], ["Te", 0.3924, 0.838, 0.0062], ["Te", 0.3913, 0.836, 0.1395], ["Mo", 0.8926, 0.5052, 0.0723], ["Te", 0.5601, 0.1718, 0.0081], ["Te", 0.559, 0.1697, 0.1405], ["Mo", 0.058, 0.8363, 0.0739], ["Te", 0.7236, 0.5039, 0.0075], ["Te", 0.7263, 0.5045, 0.1396], ["Mo", 0.0574, 0.3375, 0.0731], ["Te", 0.7299, 0.0016, 0.0099], ["Te", 0.7207, 0.9978, 0.1393], ["Ga", 0.7401, 0.4892, 0.7182], ["Ga", 0.1844, 0.2889, 0.7742], ["O", 0.4752, 0.6979, 0.5716], ["Ga", 0.3535, 0.3606, 0.6831], ["O", 0.9656, 0.176, 0.5083], ["Ga", 0.9741, 0.6394, 0.6569], ["O", 0.3053, 0.9391, 0.6911], ["O", 0.6484, 0.8146, 0.8634], ["N", 0.6931, 0.6105, 0.6948], ["Ga", 0.1912, 0.461, 0.2904], ["O", 0.0121, 0.4014, 0.4205], ["Ga", 0.1275, 0.2426, 0.488], ["O", 0.1604, 0.7747, 0.3587], ["O", 0.1304, 0.9573, 0.3023], ["O", 0.3881, 0.4919, 0.3823], ["O", 0.6301, 0.9909, 0.7204], ["O", 0.0124, 0.9588, 0.5282], ["Ga", 0.8024, 0.772, 0.6681], ["Ga", 0.1508, 0.508, 0.4592], ["O", 0.1409, 0.7252, 0.6653], ["O", 0.7253, 0.4093, 0.4696], ["O", 0.2239, 0.5517, 0.6285], ["O", 0.9097, 0.5596, 0.7165], ["O", 0.9156, 0.7413, 0.6315], ["O", 0.7851, 0.229, 0.4682], ["O", 0.3135, 0.264, 0.8007], ["O", 0.0421, 0.4093, 0.6862], ["Ga", 0.1429, 0.0629, 0.6641], ["O", 0.9243, 0.5932, 0.4282], ["Ga", 0.0005, 0.7275, 0.3847], ["O", 0.8477, 0.1599, 0.2221], ["Ga", 0.4017, 0.2189, 0.3906], ["O", 0.8475, 0.9247, 0.278], ["O", 0.6636, 0.4082, 0.7768], ["Ga", 0.6812, 0.1736, 0.8817], ["Ga", 0.515, 0.9677, 0.3372], ["Ga", 0.7249, 0.9944, 0.6659], ["Ga", 0.9721, 0.5874, 0.5393], ["Ga", 0.2702, 0.0927, 0.8109], ["O", 0.5697, 0.7026, 0.2822], ["O", 0.5909, 0.5297, 0.3307], ["O", 0.3949, 0.8646, 0.7686], ["Ga", 0.9594, 0.2533, 0.7122], ["O", 0.6253, 0.0392, 0.9235], ["Ga", 0.6022, 0.4967, 0.6385], ["N", 0.4347, 0.1417, 0.7607], ["Ga", 0.9311, 0.9937, 0.7427], ["Ga", 0.6762, 0.2615, 0.3499], ["O", 0.4604, 0.4936, 0.5047], ["Ga", 0.8698, 0.4121, 0.4389], ["O", 0.4393, 0.4427, 0.6294], ["O", 0.743, 0.2827, 0.5589], ["Ga", 0.6252, 0.2732, 0.5111], ["Ga", 0.2319, 0.8703, 0.6304], ["Ga", 0.4916, 0.519, 0.4352], ["O", 0.7108, 0.8311, 0.5119], ["O", 0.6399, 0.9721, 0.2983], ["O", 0.8184, 0.9214, 0.6869], ["Ga", 0.4176, 0.7811, 0.4306], ["O", 0.5064, 0.1216, 0.6386], ["O", 0.4902, 0.6856, 0.455], ["Ga", 0.6501, 0.8365, 0.5744], ["O", 0.597, 0.9242, 0.4431], ["O", 0.8539, 0.2391, 0.7631], ["O", 0.942, 0.0653, 0.8839], ["N", 0.9403, 0.5181, 0.6055], ["Ga", 0.4495, 0.5702, 0.3154], ["O", 0.7027, 0.5143, 0.5845], ["O", 0.6558, 0.2084, 0.2837], ["Ga", 0.7252, 0.077, 0.7762], ["Ga", 0.4807, 0.3081, 0.7735], ["O", 0.1298, 0.1572, 0.27], ["O", 0.1219, 0.325, 0.3458], ["N", 0.8861, 0.7338, 0.3432], ["Ga", 0.3749, 0.7096, 0.6207], ["O", 0.5024, 0.2784, 0.5451], ["Ga", 0.3031, 0.2723, 0.2832], ["O", 0.4779, 0.4293, 0.7343], ["O", 0.5279, 0.1217, 0.4757], ["Ga", 0.8083, 0.6878, 0.5737], ["O", 0.1811, 0.6175, 0.7465], ["N", 0.5977, 0.9151, 0.6208], ["Ga", 0.9608, 0.3374, 0.8197], ["O", 0.304, 0.1895, 0.6835], ["O", 0.1411, 0.1674, 0.4318], ["O", 0.6154, 0.1056, 0.3787], ["O", 0.2399, 0.2299, 0.531], ["Ga", 0.2372, 0.3318, 0.3927], ["O", 0.332, 0.4313, 0.2772], ["Ga", 0.7221, 0.6667, 0.3625], ["O", 0.4018, 0.0094, 0.3073], ["O", 0.2315, 0.9904, 0.5094], ["Ga", 0.3541, 0.0101, 0.4662], ["Ga", 0.4975, 0.8244, 0.7329], ["O", 0.9881, 0.0299, 0.3538], ["Ga", 0.05, 0.4525, 0.6201], ["O", 0.3424, 0.0248, 0.8475], ["N", 0.9347, 0.4745, 0.8188], ["O", 0.666, 0.3099, 0.8729], ["O", 0.3936, 0.7013, 0.6883], ["Ga", 0.4878, 0.1746, 0.2826], ["O", 0.2475, 0.6396, 0.4182], ["O", 0.0929, 0.132, 0.6146], ["Ga", 0.6899, 0.8494, 0.304], ["O", 0.6704, 0.6046, 0.4296], ["O", 0.1168, 0.7399, 0.5283], ["Ga", 0.6456, 0.0889, 0.4441], ["O", 0.0428, 0.9478, 0.7093], ["O", 0.0781, 0.3516, 0.2457], ["O", 0.101, 0.0221, 0.8056], ["O", 0.6553, 0.6241, 0.8107], ["O", 0.8879, 0.2059, 0.3234], ["O", 0.3577, 0.861, 0.4741], ["Ga", 0.6852, 0.8369, 0.4419], ["Ga", 0.2445, 0.9441, 0.3403], ["Ga", 0.7584, 0.3998, 0.6059], ["Ga", 0.1692, 0.0673, 0.5575], ["O", 0.8131, 0.9946, 0.7878], ["N", 0.1061, 0.771, 0.7783], ["O", 0.1883, 0.9875, 0.6126], ["N", 0.3441, 0.84, 0.592], ["Ga", 0.027, 0.5975, 0.7729], ["O", 0.4062, 0.8247, 0.3671], ["Ga", 0.7679, 0.4113, 0.8267], ["N", 0.8881, 0.681, 0.5169], ["O", 0.7155, 0.7454, 0.606], ["O", 0.9907, 0.3093, 0.5825], ["O", 0.534, 0.2753, 0.3457], ["O", 0.2532, 0.405, 0.7188], ["Ga", 0.0535, 0.8426, 0.4984], ["O", 0.864, 0.1542, 0.6606], ["O", 0.2943, 0.2426, 0.3515], ["O", 0.3261, 0.0455, 0.4011], ["O", 0.6679, 0.3836, 0.6636], ["Ga", 0.5002, 0.9864, 0.613], ["Ga", 0.9556, 0.1503, 0.6051], ["Ga", 0.2779, 0.7691, 0.5292], ["Ga", 0.2291, 0.6653, 0.3517], ["Ga", 0.7264, 0.817, 0.8058], ["O", 0.5854, 0.7502, 0.7572], ["Ga", 0.8901, 0.2819, 0.5252], ["O", 0.398, 0.224, 0.2495], ["O", 0.8264, 0.3754, 0.3706], ["O", 0.0462, 0.8697, 0.4305], ["Ga", 0.5855, 0.6013, 0.7463], ["N", 0.6112, 0.0508, 0.8264], ["Ga", 0.015, 0.1638, 0.315], ["O", 0.1104, 0.3482, 0.8137], ["Ga", 0.2353, 0.7968, 0.7356], ["Ga", 0.4078, 0.3243, 0.5121], ["Ga", 0.0356, 0.8667, 0.7752], ["Ga", 0.9781, 0.3689, 0.3539], ["O", 0.3186, 0.6178, 0.3102], ["Ga", 0.4521, 0.0213, 0.8029], ["Ga", 0.8764, 0.986, 0.5143], ["Ga", 0.4103, 0.6085, 0.5158], ["O", 0.2561, 0.6065, 0.5156], ["O", 0.4326, 0.3282, 0.442], ["O", 0.859, 0.2283, 0.8703], ["O", 0.867, 0.825, 0.7738], ["Ga", 0.4127, 0.1123, 0.6925], ["O", 0.0838, 0.5172, 0.3226], ["Ga", 0.9559, 0.8893, 0.312], ["Ga", 0.618, 0.9365, 0.8751], ["Ga", 0.2213, 0.5362, 0.7001], ["O", 0.2166, 0.398, 0.4584], ["O", 0.6789, 0.7926, 0.3742], ["O", 0.0462, 0.1711, 0.7328], ["O", 0.979, 0.4591, 0.5037], ["Ga", 0.016, 0.0049, 0.4167], ["O", 0.8274, 0.0114, 0.5757], ["O", 0.8634, 0.9603, 0.4462], ["Ga", 0.7566, 0.1316, 0.2762], ["Ga", 0.7864, 0.5816, 0.4643], ["H", 0.9268, 0.2383, 0.2286], ["H", 0.1198, 0.3261, 0.2219], ["H", 0.5754, 0.4456, 0.3383], ["H", 0.1322, 0.0773, 0.2779], ["H", 0.8881, 0.1678, 0.8783], ["H", 0.9912, 0.0556, 0.8579], ["H", 0.992, 0.0839, 0.9136], ["H", 0.5939, 0.6009, 0.8368]]}, "definitions": "The barrier for holes is the channel's valence edge less the insulator's, and that for electrons is the insulator's conduction edge less the channel's. By our own rule, the glass's valence edge passes over one filled level for every 20 anions, which in oxides usually puts it 0.2 to 0.7 eV under the highest, and with nitrogen can put it further. Its conduction edge passes over up to as many empty levels that are spread over fewer than ten atoms.", "run_times": ["r²SCAN and HSE06 on the channel in our DFT code, 2 runs (3 to 12 atoms): 17 to 235 s each on 16 vCPUs (AMD EPYC, Intel Xeon).", "melt, quench and vibrations of the glass with PET-MAD, 6 runs (124 atoms): 2,705 to 3,780 s each on 4 vCPUs (AMD EPYC).", "r²SCAN relaxation of the glass in our DFT code, 6 runs (124 atoms): 162 to 2,187 s each on 16 vCPUs (AMD EPYC, Intel Xeon).", "levels of the glass in our DFT code, once with HSE06 and twice with dielectric-dependent PBE0, 6 runs (124 atoms): 413 to 1,172 s each on 16 vCPUs (AMD EPYC, Intel Xeon).", "melt and quench of the film with PET-MAD, 16 runs (182 atoms): 3,112 to 6,368 s each on 4 vCPUs (AMD EPYC).", "relaxation of the sheet on the film with PET-MAD and D3, 16 runs (218 atoms): 325 to 1,156 s each on 4 vCPUs (AMD EPYC, Intel Xeon).", "r²SCAN+rVV10 relaxation of the stack in our DFT code, 16 runs (218 atoms): 138 to 274 s each on 16 vCPUs (AMD EPYC, Intel Xeon)."]}